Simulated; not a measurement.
{"formula": "AuSbS", "space_group": "P2_13", "property": "Bader charges", "method": {"name": "r²SCAN, with Bader's analysis of the density", "program": "our DFT code", "known_error": "In our tests on over 100 crystals, our DFT code's and VASP's mean charges of an element differed by 0.01 e in the median, and by about 0.3 e at most, in perchlorates, where our DFT code's match a calculation with all the electrons."}, "notes": ["A Bader charge is not an oxidation state: in a salt it's usually smaller, and in an alloy it also counts how the atoms share the space.", "Our own script averages the atoms' charges, and gives any maximum of the density on a bond between two like atoms of a non-metal or metalloid to those atoms.", "Electrons between the atoms, as in an electride, count as an atom's unless the density has a maximum there.", "The values leave out spin–orbit coupling."], "structure": {"cell": {"a": 6.512}, "sites": [["Au", "4a", 0.0053, 0.0053, 0.0053], ["Sb", "4a", 0.3836, 0.3836, 0.3836], ["S", "4a", 0.6012, 0.6012, 0.6012]], "relaxed_in": "r²SCAN", "starting_structure": "a calculated one from the Alexandria database"}, "values": {"mean_charges_e": {"Au": -0.19, "Sb": 0.87, "S": -0.69}, "mean_basin_volumes_Å3": {"Au": 22.6, "Sb": 23.3, "S": 23.2}}, "ground_state": {"method": "r²SCAN", "program": "our DFT code", "energy_above_hull_meV_per_atom": 103, "magnetic_order": "none"}, "run_times": {"this_property": ["Our DFT code, r²SCAN single point with Bader charges (12 atoms, 432 k-points): 53 s on 4 vCPUs (Intel Xeon)."]}}